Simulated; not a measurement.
{"formula": "Cs2HgCl4", "space_group": "Pnma", "property": "the elastic constants, and the bulk, shear and Young's moduli", "method": {"name": "small strains, starting from the crystal as relaxed in RPBE", "program": "our DFT code", "run_in": "RPBE", "as_run": ["Our DFT code strained the relaxed crystal, in RPBE."], "in_general": "The cell is strained slightly along each independent direction, its atoms are relaxed, and the elastic constants are read from the stresses, in the ground state's own method and magnetic order. The moduli are Hill's means for a dense polycrystal at 0 K. They say how a perfect crystal gives at first, and nothing of when it yields or breaks. Our DFT code, VASP or ABINIT gives the forces and stresses, and our own scripts fit the constants to them. Outside our DFT code they also relax the atoms, and they correct VASP's stress for its cutoff."}, "notes": ["Our DFT code strained the relaxed crystal, in RPBE."], "caution": "Some of these results are doubtful; see the notes after them.", "values": {"bulk_modulus_in_GPa": null, "shear_modulus_in_GPa": null, "Young's_modulus_in_GPa": null}, "structure": {"cell": {"a": 10.36, "b": 8.231, "c": 14.734}, "sites": [["Cs", "4c", 0.0149, 0.25, 0.1839], ["Cs", "4c", 0.3773, 0.25, 0.9357], ["Hg", "4c", 0.2852, 0.25, 0.5751], ["Cl", "4c", 0.0272, 0.25, 0.9229], ["Cl", "4c", 0.1882, 0.25, 0.4112], ["Cl", "8d", 0.1787, 0.502, 0.6457]], "relaxed_in": "RPBE", "starting_structure": "a calculated one from the Materials Project"}, "notes_on_the_results": {"notes": ["Stiffness: a strain of about 1% moves atoms by up to 1.18 Å, and that cell ends about 5 meV per atom below the relaxed crystal. So the crystal is unstable, or only a small barrier keeps it from a lower structure, and there are no reliable elastic constants. Atoms of the site Cl3 move furthest, one of them roughly along [101], under the strain ε₁ = +1%, ε₄ = +1.5% (x along a and y in the plane of a and b).", "A linear fit to the stresses all the same gives, in GPa, C₁₁ = 9.7, C₁₂ = 6.5, C₁₃ = 3.8, C₂₂ = 9.1, C₂₃ = 3.3, C₃₃ = 7.7, C₄₄ = −9.0, C₅₅ = 1.9, C₆₆ = −0.8 (atoms relaxed under strains of about 1%, x along a and y in the plane of a and b). By those the crystal would be mechanically unstable. These numbers may be far off, and don't count as results.", "That fit includes the lower structure's stress, so its numbers aren't this crystal's."]}, "run_times": {"this_calculation": ["Our DFT code, RPBE relaxation in a fixed cell for the elastic constants, 6 runs (28 atoms, 18 k-points): from 19 s (5 steps) to 2.2 min (13 steps) on 16 vCPUs, summing to 6.5 min."]}}